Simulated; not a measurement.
{"material": "amorphous Al₀.₈Hf₀.₂O₁.₆ on 4H-SiC", "family": "amorphous insulators on GaN and silicon carbide", "design": {"channel": "4H-SiC", "host": "Al", "guest": "Hf", "share": 0.2, "nitrogen": 0}, "what": "band alignment of amorphous Al₀.₈Hf₀.₂O₁.₆ on 4H-SiC(0001)", "method": "The line-up is the mean of 10 stacks in r²SCAN, and the insulator's edges are the median of 6 vibrating cells in dielectric-dependent PBE0. All were quenched with the learned potential PET-MAD. The channel's edges are HSE06's, with spin–orbit coupling. The code is our DFT code, but for the channel's lattice and spin–orbit shift and the permittivity, which are VASP's. The interfaces are abrupt, with no interlayer. A stack has a gap if r²SCAN gives it over 0.3 eV at its one k-point. The others are averaged in, and the barriers are unsound if they are the majority. VASP is version 6.6.1, in our patched build r9 for the channel, and our patched build r10 for the permittivity. Stacks and cells of the glass are tested by their structures, with limits of our own, and those that fail are left out of the means. A stack fails if no chain of bonds leads through its insulator, if it holds a molecule of N₂, or if it partly crystallised. A cell of the glass fails for either of the last two reasons, and also counts as partly crystallised if neighbouring cations' bond-order vectors q₆ overlap by over 0.5 on average. One with a bond between two anions is also run in r²SCAN on 2×2×2 k-points, and fails unless it has a gap of at least 0.5 eV there. Any that fail several tests are counted under only one. The method's own check against measurements was made without these tests. PET-MAD gives forces in two ways, as the gradient of its energy and by a quicker direct prediction, which needn't agree with it. The glass alone was quenched with the gradient. The stacks, and the glasses in the method's own check against measurements, were quenched with the direct forces. On average, the middles of the stacks' films are 87% as dense as the glass. The optical permittivity is from r²SCAN in VASP.", "check_against_measurements": {"summary": "Barriers for holes were compared with 18 photoemission values from three groups, mostly of simple oxides on GaN. A change of insulator within one group's values was 0.63 eV off, against 1.03 eV for predicting no change, but among the metal oxides alone it was hardly better than predicting no change. Barriers for electrons failed the same check (1.6 eV off, no better than no change), and oxynitrides, the interface's own dipole and the other properties are unchecked.", "properties": {"barrier for holes": {"bar": "missed, with an error in a change of 0.63 eV, where 0.5 was allowed and predicting no change gives 1.03", "least_change_taken_as_resolved": "0.65 eV"}}, "failed": {"barrier for electrons": "an error in a change of 1.63 eV, against a bar of 0.50 and 1.60 for predicting no change"}}, "known_limit": "Against 12 measured cases on GaN and SiC, ten of this method's conduction edges were within about 0.8 eV, as often high as low. MgO's was about 3 eV too low, and that of an oxide of Al and Ti 1.5 eV too high. So a change in the barrier for electrons between insulators was no better than predicting none.", "caveats": ["By our own rule, a cell is partly crystallised if its cations' strongest Bragg peak is over half a perfect crystal's. Glassy ones have 0.15 to 0.4 of it, and some lie between.", "The hybrid's gaps of these glasses can miss those of real films by about 2 eV either way. Silica's is 9.9 eV against a measured 8.9 (Afanas'ev and Stesmans, 2000), and MgO's barriers on GaN are 2.3 eV for holes and 0.1 for electrons, against a measured 1.2 and 2.8 (Supardan and colleagues, 2019)."], "against_photoemission": "This very pair wasn't compared. In the check's Al₂O₃ on 4H-SiC, the insulator's conduction edge over the channel's valence edge is 0.82 eV below one group's measured value, and the barrier for holes is 0.71 eV above one group's measured value. This design may miss by another amount.", "percent_of_stacks_with_a_gap": 100.0, "channel_gap_ev": 3.137, "values": {"electron_barrier_ev": 1.253, "hole_barrier_ev": 2.646, "insulator_gap_ev": 7.036, "density_g_cm3": 4.668, "optical_permittivity": 3.088}, "standard_errors_of_sampling": {"electron_barrier_ev": 0.086, "hole_barrier_ev": 0.09, "insulator_gap_ev": 0.037, "density_g_cm3": 0.026, "optical_permittivity": 0.014}, "tests_of_the_structures": {"stacks": {"calculated": 10, "passed": 10}, "cells_of_the_glass": {"calculated": 6, "passed": 6}}, "definitions": "The barrier for holes is the channel's valence edge less the insulator's, and that for electrons is the insulator's conduction edge less the channel's. By our own rule, the glass's valence edge passes over one filled level for every 20 anions, which in oxides usually puts it 0.2 to 0.7 eV under the highest, and with nitrogen can put it further. Its conduction edge passes over up to as many empty levels that are spread over fewer than ten atoms.", "run_times": ["r²SCAN and HSE06 on the channel's crystal in our DFT code (8 atoms): 8 s on 16 vCPUs (Intel Xeon).", "melt and quench of the insulator on the channel with PET-MAD, 10 runs (284 atoms): 934 to 4,664 s each on 16 vCPUs (AMD EPYC, Intel Xeon).", "r²SCAN relaxation of the stack in our DFT code, 10 runs (380 atoms): 167 to 525 s each on 16 vCPUs (AMD EPYC).", "melt, quench and vibrations of the glass with PET-MAD, on its energy's gradient, 6 runs (117 atoms): 4,605 to 6,360 s each on 4 vCPUs (AMD EPYC).", "r²SCAN relaxation of the glass in our DFT code, 6 runs (117 atoms): 74 to 332 s each on 16 vCPUs (AMD EPYC).", "levels of the glass in our DFT code, once with HSE06 and twice with dielectric-dependent PBE0, 6 runs (117 atoms): 200 to 386 s each on 16 vCPUs (AMD EPYC)."]}